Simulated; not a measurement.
{"formula": "Ba4Y2Cu5PdO14", "space_group": "Pmmm", "property": "band gap", "method": {"name": "HSE06, without phonons or spin–orbit coupling", "program": "dft", "known_error": "In our tests HSE06 left no gap in two magnets that are measured to have one of about 1 eV or more."}, "notes": ["The calculation keeps the crystal's symmetry, so it could miss a gap that needs orbitals or charges to order, or atoms to pair.", "Spin–orbit coupling, which is left out, can open a gap in a partly filled 4d or 5d shell.", "The remaining notes are on the crystal's structure and ground state.", "r²SCAN binds monovalent Cu in oxides too weakly against divalent Cu and the metal, by about 0.1 eV for each Cu atom in our test against measurement. So it makes Cu₂O unstable against CuO and Cu, though the real one is stable.", "Without a U, r²SCAN can turn an insulating oxide or halide with moments into a metal.", "r²SCAN can give a metal moments that are too large, or that the real one lacks, and can choose the wrong order."], "caution": "Some of these results are doubtful; see the notes after them.", "structure": {"cell": {"a": 3.812, "b": 3.882, "c": 23.561}, "sites": [["Ba", "2q", 0, 0, 0.0896], ["Ba", "2q", 0, 0, 0.404], ["Y", "2q", 0, 0, 0.2467], ["Cu", "1f", 0.5, 0.5, 0], ["Cu", "2t", 0.5, 0.5, 0.1749], ["Cu", "2t", 0.5, 0.5, 0.3181], ["Pd", "1h", 0.5, 0.5, 0.5], ["O", "1b", 0.5, 0, 0], ["O", "1d", 0.5, 0, 0.5], ["O", "2r", 0, 0.5, 0.1865], ["O", "2r", 0, 0.5, 0.3067], ["O", "2s", 0.5, 0, 0.1866], ["O", "2s", 0.5, 0, 0.3079], ["O", "2t", 0.5, 0.5, 0.0785], ["O", "2t", 0.5, 0.5, 0.4143]], "relaxed_in": "r²SCAN", "starting_structure": "a calculated one from the Materials Project"}, "values": {"band_gap_eV": 0.0, "sizes_of_the_largest_moments_within_atomic_spheres_μB": {"Cu": 0.69, "Pd": 0.39, "O": 0.27}}, "ground_state": {"method": "r²SCAN", "program": "dft", "energy_above_hull_meV_per_atom": 17, "band_gap_eV": 0.0, "magnetic_order": "ferrimagnetic", "kind_of_order_is_decided_in_this_method": false}, "notes_on_the_results": {"notes": ["Neither spin has a gap at the Fermi level in HSE06.", "HSE06's run for the gap ends with other moments than the ground state's: the net moment per formula unit goes from 0.72 to 1.33 μB.", "The remaining notes are on the crystal's structure and ground state.", "The magnetic order is undecided, since the lowest states are too close to rank with confidence."]}, "run_times": {"this_property": ["HSE06 single point with band energies, 2 runs (52 atoms, 9 k-points, bands at 11 k-points, spin-polarised): 3.4 to 4.0 min each on 32 vCPUs (Intel Xeon).", "PBEsol+U single point, 2 runs (52 atoms, 9 k-points, spin-polarised): 50 s to 2.5 min each on 4 vCPUs (Intel Xeon).", "PBEsol+U search for the lowest filling of the orbitals (52 atoms, 9 k-points, spin-polarised, light settings): 8.0 min on 4 vCPUs (Intel Xeon).", "Together these used 4.7 vCPU-hours."]}}